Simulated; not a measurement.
{"step": "Zn(C2H5)Cl* → ZnCl* + C2H5*", "face": "Mo(110)", "about": "Part of a network of reactions for the thermal atomic layer deposition of Mo on itself. The slab was cut from the crystal at rev-vdW-DF2's lattice (a = 3.149 Å), and is 6.7 Å thick, with its lowest 50% of atoms held. In rev-vdW-DF2's tests of this slab with Cl, CO and an adatom, a finer k-mesh than the energies' moved an energy of adsorption by up to 0.03 eV (1.5%), a wider cell (where the site was the same) by 0.02 eV (0.8%), and more held layers by 0.02 eV (0.9%), where the percentages are of those energies' mean size. ", "method": "Plane-wave PAW DFT in our DFT code. rev-vdW-DF2 made the structures and vibrations, from starts that learned potentials proposed, and r²SCAN+rVV10, optB88-vdW and RPBE are single points on those structures. optB88-vdW is close kin to rev-vdW-DF2, so their agreement shows little, and RPBE has no dispersion, so it binds large fragments too weakly. A star marks what is adsorbed. Each fragment is alone in its cell on a clean face, where a film that grows is crowded and rough. Energies are electronic, with no zero-point energy unless they say so. The slab is Mo64, with its lowest 32 atoms held, in a cell of 1.12 nm² by 25 Å, with a dipole correction. Its k-mesh is 2×2 shifted for structures and 3×3 for energies, which are extrapolated from a Gaussian smearing of 0.2 eV. Each energy had a search for lower electronic states. rev-vdW-DF2's also tested for a magnet, and the other methods have spin only where it found one. Wavenumbers are with the slab held still, so by the reduced mass the stretch of a bond to one of its atoms is too low, by up to about half where that atom is much the lighter. Reactants and products are each at their lowest found, and apart, from runs that aren't among those timed here. Free molecules and solids were relaxed in rev-vdW-DF2 too, in cells and meshes of their own, and each method has one cutoff for them and the slab. Atoms count as bonded within 1.22 times the sum of their covalent radii plus 0.1 Å, and hollows of different stacking aren't told apart.", "search": "The learned potential PET-MAD began 36 scans and 80 guesses with the bonds half made, and refined the lowest, which it also tried at 24 other places. Another learned potential climbed from 32 copies of the lowest tops. DFT tried 2 of the lowest paths, and a lower one may exist. Moves between sites and conformers are taken to be faster than the step. One calculator jumped between all these structures, which is the likely cause of any warning on its trajectory's energy.", "known_errors": ["Against 15 barriers of small molecules on Ru, Rh, Ir and NiAl, derived from measurements (three are those of functionals that match molecular beams, one of them RPBE), the mean absolute error was 0.41 eV (46% of the mean size) in rev-vdW-DF2, 0.50 (55%) in r²SCAN+rVV10, 0.35 (39%) in optB88-vdW and 0.16 (18%) in RPBE. On average rev-vdW-DF2 put the 7 from the gas 0.56 eV (77%) too low, the 5 splittings on the surface 0.29 eV (31%) too low and the 3 recombinations 0.28 eV (22%) too high. In rev-vdW-DF2, 29 differences between them of over 0.2 eV (0.87 on average) were 58% off, and 86% had the right sign. So rev-vdW-DF2 missed our pass mark (0.2 eV and 25%, with differences under 50% off and 85% right in sign). RPBE met it. Trends between faces are barely tested. No measured case had a halogen, a precursor or a large ligand, or was on Mo or a silicide.", "In all 26 whole reactions that were checked against tabulated enthalpies (of metal halides, carbonyls and RuO₄), all four methods put the way from the gaseous precursor to the film too far uphill, by a mean 1.6 to 1.9 eV a molecule (47% to 57% of the mean size). Their spread doesn't show this error, and how it's shared among the steps is unknown.", "A random 162 steps were searched again on PET-MAD alone, about three times as hard and from another seed. In rev-vdW-DF2 its top was over 0.1 eV lower (about 14% of a typical barrier) in 24, and that much higher in 11. Only 10 of the lower ones were converged saddles that lead to the products, and those were at most 0.5 eV lower.", "As a test of the program alone, VASP made r²SCAN+rVV10 single points on the same structures for 1099 steps of smaller fragments without spin. Its barriers differed from our DFT code's by a mean 0.004 eV (0.6% of their mean size), and by at most 0.03."], "outcome": "On the lowest proposed path DFT couldn't converge this step's saddle, so the barrier is only an estimate, which may be too high or too low. The top is no stationary point: DFT relaxed it with its reacting coordinates held where PET-MAD's path was highest, and with springs on any other bond within the adsorbate that was about to part. Its distances from the slab were held too, as a first relaxation slid away from that point or was otherwise unsound. ", "in_rev-vdW-DF2": {"apart": {"ZnCl*": "Zn to 3 Mo; Cl to 1 Mo", "C2H5*": "C to 3 Mo; H to 1 Mo (×3); C to 1 Mo"}, "at_the_top": {"bonds_to_the_slab_Å": "none, and the nearest contact is 2.25 Å", "own_bonds_Å": {"Zn1–C2": 1.92, "C2–H3": 1.11, "C2–H4": 1.1, "C2–C5": 1.52, "C5–H6": 1.1, "C5–H7": 1.12, "C5–H8": 1.12, "Zn1–Cl9": 2.1}, "bader_charge_e": -0.1, "bader_charges_e": {"Zn1": 0.83, "C2": -0.27, "H3": -0.02, "H4": 0.02, "C5": -0.05, "H6": 0.03, "H7": -0.05, "H8": -0.02, "Cl9": -0.56}, "work_function_eV": {"clean": 4.84, "with_it": 4.86}, "largest_move_of_a_slab_atom_Å": 0.08, "wavenumbers_cm-1": "20i 7 29 41 67 95 114 171 249 293 385 564 610 883 951 1001 1159 1180 1290 1381 1396 1456 2630 2715 2855 2964 2987", "structure_Å": "Zn1 0.00 0.00 4.31; C2 0.52 -1.66 3.49; H3 -0.28 -1.90 2.76; H4 0.48 -2.44 4.26; C5 1.88 -1.65 2.81; H6 2.72 -1.51 3.50; H7 1.97 -0.80 2.08; H8 2.08 -2.63 2.30; Cl9 -0.54 1.71 5.40"}}, "notes": ["Zn(C2H5)Cl* has no energy, as it relaxed to Zn(C2H5)* + Cl*.", "No barrier was sought between the gas and its adsorbed state."], "run_times": ["a search for a fragment's poses with the learned potential PET-MAD (73 atoms): 410 s on 16 vCPUs (AMD EPYC).", "a search for a step's saddles with the learned potential PET-MAD (73 atoms): 4,466 s on 16 vCPUs (Intel Xeon).", "rev-vdW-DF2 search for a saddle and its ends in our DFT code, with the learned potential PET-MAD choosing the steps (73 atoms): 1,161 s on 16 vCPUs (AMD EPYC).", "rev-vdW-DF2 relaxation of a slab in our DFT code (64 atoms): 29 s on 16 vCPUs (AMD EPYC).", "rev-vdW-DF2 single point on a slab in our DFT code, with a search for lower electronic states, 3 runs (64 to 73 atoms): 20 to 317 s each on 16 vCPUs (AMD EPYC).", "r²SCAN+rVV10 single point on a slab in our DFT code, with a search for lower electronic states, 2 runs (64 to 73 atoms): 166 to 462 s each on 16 vCPUs (AMD EPYC, Intel Xeon).", "optB88-vdW single point on a slab in our DFT code, with a search for lower electronic states, 2 runs (64 to 73 atoms): 41 to 187 s each on 16 vCPUs (AMD EPYC, Intel Xeon).", "RPBE single point on a slab in our DFT code, with a search for lower electronic states, 2 runs (64 to 73 atoms): 43 to 45 s each on 16 vCPUs (AMD EPYC).", "searches for saddles and their ends with a learned potential, and not DFT (73 atoms): 49 s on one shared H100.", "rev-vdW-DF2 relaxation of a held top in our DFT code, with the learned potential PET-MAD choosing the steps (73 atoms): 76 s on 16 vCPUs (AMD EPYC).", "rev-vdW-DF2 force constants of an adsorbate by finite differences in our DFT code, 2 runs (73 atoms): 970 to 1,535 s each on 16 vCPUs (Intel Xeon)."]}